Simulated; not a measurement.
{"formula": "Mg2Pd3In", "space_group": "P-3m1", "property": "electric field gradients and quadrupole couplings", "method": {"name": "r²SCAN", "program": "dft", "known_error": "In our tests on 74 crystals, 83 quadrupole couplings of various elements lay typically 10% from the measured ones, and within 25% four times in five, though small ones can be far off."}, "notes": ["Spin–orbit coupling is left out, which can move the gradients at and beside In. In our tests it moved some heavy elements' by next to nothing, and Bi's in Bi₂Se₃ by over half."], "caution": "Some of these results are doubtful; see the notes after them.", "values": {"sites": null}, "structure": {"cell": {"a": 4.519, "c": 11.064}, "sites": [["Mg", "1a", 0, 0, 0], ["Mg", "1b", 0, 0, 0.5], ["Mg", "2d", "1/3", "2/3", 0.1641], ["Pd", "2c", 0, 0, 0.2469], ["Pd", "2d", "1/3", "2/3", 0.4166], ["Pd", "2d", "1/3", "2/3", 0.9184], ["In", "2d", "1/3", "2/3", 0.6679]], "relaxed_in": "r²SCAN", "starting_structure": "a calculated one from the Alexandria database"}, "ground_state": {"method": "r²SCAN", "program": "dft", "energy_above_hull_meV_per_atom": 1, "magnetic_order": "none"}, "notes_on_the_results": {"notes": ["The gradients are for atoms at rest. Vzz is the tensor's principal value of largest size, in 10²¹ V/m², and η its asymmetry. C_Q is the size of eQVzz/h, for ¹¹⁵In, which has spin 9/2 and Q = +772 mb (Stone, IAEA, INDC(NDS)-0833, 2021). A site's number counts its element's sites in the structure's order. None is given as a value, since a gradient at In didn't settle.", "The gradient at In didn't settle, since its Vzz of about −0.15 changes by 0.08 on a coarser mesh of k-points.", "Vzz at other sites: Mg1 −0.01, Mg2 +0.25, Mg3 −0.06, Pd1 +1.07, Pd2 +0.50, Pd3 −1.15.", "At another element's site that isn't called unsure, a coarser mesh of k-points may change the gradient by up to a quarter, or by 0.04 × 10²¹ V/m² where it is small."]}, "run_times": {"this_property": ["r²SCAN single point with electric field gradients (12 atoms, 1,125 k-points): 12 s on 16 vCPUs (AMD EPYC).", "r²SCAN single point with electric field gradients (12 atoms, 605 k-points): 18 s on 4 vCPUs (Intel Xeon).", "Together these used 4.4 vCPU-minutes."]}}